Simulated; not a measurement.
{"property": "core-level binding energies and their shifts (XPS)", "surface": "bare Mo(110)", "species": "SiH3(NSi2H6) (trisilylamine), adsorbed whole. 3 of its Si are each bonded to 2 Mo of the surface; 6 of its H are each bonded to 1 Mo of the surface; its N is bonded to 1 Mo of the surface.", "structure_from": "r²SCAN+rVV10 in our DFT code relaxed it, after a search with a learned potential. It's the lowest structure found in which the adsorbate stays whole, but the search also met a lower product of a reaction. In that functional it lies at -5.99 eV from the clean slab and the free adsorbate.", "series": ["Core levels after adsorption of the monoaminosilanes on bare Mo(110), changing the amino group", "Core levels after adsorption of SiH3(NSi2H6) on the close-packed faces of bare metals, changing the metal", "Core levels after adsorption of SiH3(NSi2H6) on the metals, nitrides and oxides that meet in selective deposition, changing the surface"], "slab": "The slab was cut from the bulk crystal, with 4 atomic layers. The lowest 2 are held at the bulk's places. Here its cell has 64 Mo, 3 Si, 9 H and N in all, on 1.12 nm², which makes 0.89 of the added species per nm².", "definition": "A binding energy is the energy that takes one electron out of that atom's core shell, with the other electrons relaxed and the nuclei held, as in the main line of an X-ray photoelectron spectrum (XPS). It counts from the Fermi level. For a shift from a gas, the clean face's work function is added. A shift is this line less the other, so that a positive one is a higher binding energy. Its initial-state part is the change in the depth of the shell's Kohn–Sham level without a hole, and its final-state part is the rest, which is negative where the hole is better screened. Satellites, multiplets and vibrations are left out.", "method": "Plane-wave PAW DFT in VASP 6.6.1, in r²SCAN, RPBE and PBEsol, all on that one structure, with a cutoff of 450 eV, real-space projectors, Gaussian smearing of 0.15 eV, a Γ-centred 3×3 mesh, and the Coulomb kernel cut off across the vacuum. The PAW files are Mo_sv, Si_GW, H and N_GW. Each energy is the difference of two self-consistent total energies, with and without the hole (ΔSCF). The hole is spherical and has no spin, and the rest of the core is frozen. The runs have no spin. The electron goes to the Fermi level. Our own classical correction, for a charge and its mirror image with the calculated dipole, takes out the repulsion of the hole's periodic images. Charges are Bader's, from critic2, and count the hole's own. They're only a rough guide to a shift, since a hole makes its atom's basin swell, and the border between two atoms of one element moves easily. So a species' gain of Bader electrons overstates what the hole draws from the slab, most of all where its atom is bonded to the surface. A bond here is a distance within about 0.4 Å of the sum of two covalent radii. For H that is 0.3 Å, but one of the species' that bridges to the surface stays bonded until it's about a fifth further off than in the free molecule.", "scale": "The calculation gives only differences, so each functional is made to match one measured line of each element, which no shift depends on: Si 2p3/2 at 107.1 eV in SiH4 gas (our estimate from the 107.3 eV that Ozaki et al., 2016 give for Si 2p, which we take for the doublet's centre); N 1s at 405.52 eV in NH3 gas (as given by Jana and Herbert, 2023); Mo 3d5/2 at 227.9 eV from the Fermi level in molybdenum (as given by the X-Ray Data Booklet).", "known_errors": "Our lab check was on faces of metals, clean and with atoms or small molecules. r²SCAN missed 19 measured shifts of the substrate's own top atoms by 0.07 eV on average, or 20% of their mean size (RPBE by 0.06 eV and PBEsol by 0.06 eV), and by 0.1 at most, and had the right sign in 15 of the 15 of 0.2 eV or more. It missed 34 binding energies by 0.20 eV on average, or 0.05% (RPBE by 0.26 eV and PBEsol by 0.27 eV), and by 0.7 at most. In a change of those from one species or surface to another it missed by 0.29 eV, or 23% of the changes' mean size. That met our own marks. It had no case like this one, with such a species on this sort of substrate, so these values' errors may be larger. On the molecules by which we chose the PAW files, r²SCAN's shifts differed on average from those of all-electron PySCF, whose whole core relaxes, by 0.18 eV for Si (7%; 6 molecules; 0.11 eV in the final-state part alone), 0.04 eV for N (1%; 8 molecules; 0.02 eV in the final-state part alone) and 0.17 eV for Mo (3%; 4 molecules; 0.04 eV in the final-state part alone). In tests on Al, Cu or Ru, a line moved by 0.02 eV on average and 0.07 at most with the holes twice as far apart, at the same coverage (6 holes, in PBEsol); by 0.01 eV on average and 0.02 at most with a finer k-mesh (6 holes, in PBEsol); by 0.04 eV on average and 0.14 at most with a cutoff of 600 eV and exact projectors (6 holes, in r²SCAN). At the top of a tall species the holes' distance moved one by 0.11 eV. No thicker slab of a metal was tested. No shift of a surface species from a free molecule was checked against measurements, and such a one also has the error of the face's vacuum level. The lines are for this coverage, and include the field of the species in the other cells. In three PBEsol tests outside metals, a quarter of the coverage moved a line by 0.14 to 0.37 eV, or 14 to 27% of the species' change to the vacuum level. A line also depends on its structure: bonds 0.02 Å shorter moved one molecule's Hf 4f by 0.22 eV.", "doubts_on_the_structure": ["It counts as whole, but has 2 Si–H bonds stretched by over 18%, and so has gone part of the way to a reaction."], "substrate": {"about": "Its own lines are of a hole in a supercell of 64 atoms of the bulk crystal, at the slab's calculated lattice. The scales' crystals have lattices of their own, so even a pure metal's line can differ a little from the one that sets its scale.", "binding_energy_eV": {"Mo 3d5/2": {"r²SCAN": 227.9, "RPBE": 227.9, "PBEsol": 227.9}}, "clean_face's_work_function_eV": {"r²SCAN": 4.63, "RPBE": 4.45, "PBEsol": 4.74}, "work_function_with_the_species_in_r²SCAN_eV": 4.5}, "lines": [{"line": "Si 2p3/2", "atom": "Si1", "which_is": "Si in SiH3(NSi2H6), bonded to 3 H and N, and to 2 Mo of the surface", "atoms_like_it_with_itself": 1, "bond_lengths_ang": {"H": [1.49, 1.68, 1.69], "N": [1.82], "surface Mo": [2.57, 2.57]}, "height_over_the_clean_face's_outermost_heavy_atom_ang": 2.1, "binding_energy_eV": {"r²SCAN": 100.46, "RPBE": 100.46, "PBEsol": 100.46}, "shifts": [{"from": "free SiH3(NSi2H6)'s Si bonded to 3 H and N", "eV": {"r²SCAN": -2.07, "RPBE": -2.18, "PBEsol": -1.91}, "initial-state_part_in_r²SCAN_eV": 1.0, "final-state_part_in_r²SCAN_eV": -3.07}], "in_r²SCAN": {"bader_charge_without_and_with_the_hole_e": [1.98, 1.05], "species'_gain_of_bader_electrons_with_the_hole": 1.02, "correction_for_the_hole's_images_already_included_eV": 0.0}}, {"line": "N 1s", "atom": "N2", "which_is": "N in SiH3(NSi2H6), bonded to 3 Si, and to Mo of the surface", "atoms_like_it_with_itself": 1, "bond_lengths_ang": {"Si": [1.82, 1.82, 1.82], "surface Mo": [2.27]}, "height_over_the_clean_face's_outermost_heavy_atom_ang": 2.2, "binding_energy_eV": {"r²SCAN": 397.37, "RPBE": 397.4, "PBEsol": 397.58}, "shifts": [{"from": "free SiH3(NSi2H6)'s N bonded to 3 Si", "eV": {"r²SCAN": -1.87, "RPBE": -1.95, "PBEsol": -1.69}, "initial-state_part_in_r²SCAN_eV": 1.14, "final-state_part_in_r²SCAN_eV": -3.01}], "in_r²SCAN": {"bader_charge_without_and_with_the_hole_e": [-2.19, -1.73], "species'_gain_of_bader_electrons_with_the_hole": 0.9, "correction_for_the_hole's_images_already_included_eV": -0.01}}, {"line": "Si 2p3/2", "atom": "Si3", "which_is": "Si in SiH3(NSi2H6), bonded to 3 H and N, and to 2 Mo of the surface", "atoms_like_it_with_itself": 2, "bond_lengths_ang": {"H": [1.49, 1.67, 1.76], "N": [1.82], "surface Mo": [2.52, 2.66]}, "height_over_the_clean_face's_outermost_heavy_atom_ang": 2.1, "binding_energy_eV": {"r²SCAN": 100.53, "RPBE": 100.53, "PBEsol": 100.53}, "shifts": [{"from": "free SiH3(NSi2H6)'s Si bonded to 3 H and N", "eV": {"r²SCAN": -1.99, "RPBE": -2.11, "PBEsol": -1.84}, "initial-state_part_in_r²SCAN_eV": 1.08, "final-state_part_in_r²SCAN_eV": -3.07}], "in_r²SCAN": {"bader_charge_without_and_with_the_hole_e": [1.98, 1.06], "species'_gain_of_bader_electrons_with_the_hole": 1.0, "correction_for_the_hole's_images_already_included_eV": -0.01}}, {"line": "Mo 3d5/2", "atom": "Mo4", "which_is": "surface Mo bonded to H and 10 Mo, and to Si of the species", "atoms_like_it_with_itself": 6, "bond_lengths_ang": {"H": [1.82], "Mo": "2.67 to 3.18", "species Si": [2.57]}, "height_over_the_clean_face's_outermost_heavy_atom_ang": 0.1, "binding_energy_eV": {"r²SCAN": 227.69, "RPBE": 227.69, "PBEsol": 227.67}, "shifts": [{"from": "the substrate's own line", "eV": {"r²SCAN": -0.2, "RPBE": -0.21, "PBEsol": -0.22}, "initial-state_part_in_r²SCAN_eV": -0.15, "final-state_part_in_r²SCAN_eV": -0.05}], "in_r²SCAN": {"bader_charge_without_and_with_the_hole_e": [0.16, -0.33], "range_of_the_like_atoms'_initial-state_shifts_from_this_one_eV": [-0.12, 0.09], "correction_for_the_hole's_images_already_included_eV": 0.0}}, {"line": "Mo 3d5/2", "atom": "Mo5", "which_is": "surface Mo bonded to 10 Mo, and to N of the species", "atoms_like_it_with_itself": 1, "bond_lengths_ang": {"Mo": "2.64 to 3.11", "species N": [2.27]}, "height_over_the_clean_face's_outermost_heavy_atom_ang": 0.0, "binding_energy_eV": {"r²SCAN": 227.82, "RPBE": 227.82, "PBEsol": 227.82}, "shifts": [{"from": "the substrate's own line", "eV": {"r²SCAN": -0.07, "RPBE": -0.08, "PBEsol": -0.08}, "initial-state_part_in_r²SCAN_eV": 0.04, "final-state_part_in_r²SCAN_eV": -0.11}], "in_r²SCAN": {"bader_charge_without_and_with_the_hole_e": [0.32, -0.18], "correction_for_the_hole's_images_already_included_eV": 0.0}}], "agreement_of_the_functionals": {"shifts_whose_sign_they_agree_on": 4, "shifts_whose_sign_they_disagree_on": 0, "other_shifts_within_0.1_eV_of_zero_in_one_or_more": 1, "their_mean_span": "0.17 eV, or 13% of the shifts' mean size"}, "clean_face's_top_atoms'_binding_energies_in_r²SCAN_eV": ["Mo bonded to 10 Mo, 0.0 Å deep: 227.71", "Mo bonded to 14 Mo, 2.1 Å deep: 228.03"], "structure": {"about": "In Å, with z along the outward normal. The atoms with lines are numbered, and the rest of the species and the slab's nearest atoms follow.", "cell_ang": [[10.891, 0.0, 0.0], [-3.63, 10.268, 0.0], [0.0, 0.0, 21.0]], "atoms": ["Si1 0.00 0.00 0.00", "N2 -1.48 1.05 0.17", "Si3 -3.11 0.26 0.05", "Mo4 1.27 1.02 -2.00", "Mo5 -1.50 1.06 -2.09", "Si -1.28 2.85 0.05", "H 0.34 3.22 -0.15", "H -1.31 3.36 1.44", "H -2.89 3.51 -0.27", "H -4.27 1.54 -0.26", "H -2.92 -1.40 -0.15", "H -3.60 0.10 1.44", "H 0.49 -0.35 1.36", "H -0.72 -1.51 -0.18", "H 1.19 1.18 -0.19", "Mo -2.47 3.66 -2.03", "Mo -4.27 1.11 -2.03", "Mo -0.54 -1.53 -2.00", "Mo -3.31 -1.47 -1.97", "Mo 0.29 3.61 -1.97", "Mo -2.42 -0.23 -4.20", "Mo -0.59 2.36 -4.20", "Mo 3.94 1.06 -2.05", "Mo 2.17 -1.53 -2.04", "Mo 0.31 -0.22 -4.22", "Mo 2.13 2.37 -4.20", "Mo 5.72 3.66 -2.01", "Mo 3.03 -0.22 -4.19", "Mo -3.32 2.35 -4.22", "Mo 3.03 3.62 -2.05", "Mo 0.31 -4.07 -2.05", "Mo 4.86 6.20 -2.05"]}, "run_times": ["the ground state of a slab in VASP, in PBEsol and then RPBE and then r²SCAN (77 atoms): 2,327 s on 16 vCPUs (AMD EPYC).", "a core hole of a slab in VASP, in PBEsol and then RPBE and then r²SCAN, 5 runs (77 atoms): 2,258 to 4,910 s each on 16 vCPUs (AMD EPYC)."]}